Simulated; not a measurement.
{"formula": "Sr2MgAg3Sn4", "space_group": "P-4m2", "property": "plasma frequency and Fermi velocity", "method": {"name": "r²SCAN", "program": "The DFT code and BoltzTraP2 26.3.1", "known_error": "In our tests on 28 metals, its plasma frequencies missed the measured ones by 13% in the median and were mostly too high, most of all in the magnets Fe and FeSn, at 1.7 and 2.6 times the measured."}, "notes": ["BoltzTraP2 interpolated the bands from 528 irreducible k-points. The sums over the Fermi surface are at 300 K, without spin–orbit coupling. The plasma frequency is Drude's, unscreened. All electrons are taken to have one mean free path λ, which isn't calculated. Correlations that make electrons heavier are left out."], "values": {"plasma_frequency_eV": 4.24, "rms_fermi_velocity_1e5_m_per_s": 6.78, "resistivity_times_mean_free_path_1e-16_ohm_m2": 19.6, "lowest_plasma_frequency_eV": 2.88, "highest_plasma_frequency_eV": 4.78, "resistivity_times_mean_free_path_along_best_axis_1e-16_ohm_m2": 16.0, "resistivity_times_mean_free_path_along_worst_axis_1e-16_ohm_m2": 35.8}, "structure": {"cell": {"a": 4.586, "c": 12.307}, "sites": [["Sr", "2g", 0, 0.5, 0.2509], ["Mg", "1a", 0, 0, 0], ["Ag", "1b", 0.5, 0.5, 0], ["Ag", "2g", 0, 0.5, 0.6404], ["Sn", "1c", 0.5, 0.5, 0.5], ["Sn", "1d", 0, 0, 0.5], ["Sn", "2g", 0, 0.5, 0.8608]], "relaxed_in": "r²SCAN", "starting_structure": "a calculated one from the Alexandria database"}, "ground_state": {"method": "r²SCAN", "program": "dft", "energy_above_hull_meV_per_atom": 15, "magnetic_order": "none"}, "notes_on_the_results": {"notes": ["The plasma frequency is 4.78 eV in the ab plane and 2.88 along c, with a root mean square of 4.24. On their own k-mesh, these sums have 0.39 states per eV and atom at the Fermi level.", "The resistivity times λ is 16.0 × 10⁻¹⁶ Ω m² in the ab plane and 35.8 along c, with a harmonic mean of 19.6."]}, "run_times": {"this_property": ["r²SCAN single point with band energies (10 atoms, 196 k-points, bands at 40 k-points): 32 s on 4 vCPUs (AMD EPYC).", "r²SCAN single point with band energies, 6 runs (10 atoms, 196 k-points): from 17 s (bands at 92 k-points) to 40 s (bands at 320 k-points) on 16 vCPUs (AMD EPYC), summing to 3.1 min.", "BoltzTraP2, band interpolation and Boltzmann transport, 4 runs (10 atoms): from 6 s (5 bands, 40 irreducible k-points) to 9 s (6 bands, 528 irreducible k-points) on 4 vCPUs (AMD EPYC), summing to 29 s.", "Together these used 54 vCPU-minutes."]}}